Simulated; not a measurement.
{"pair": "K–Cr", "atomic_numbers": [19, 24], "series": ["Short-range repulsion between K and another atom", "Short-range repulsion between Cr and another atom"], "about": "The energy of two neutral atoms as they're pushed together, over that of the separate atoms in the same method. It sets how an ion scatters and slows in plasma etching, sputtering and implantation. Each value is that of the lowest electronic state found with the nuclei at rest. A real collision can be too fast to stay in that state, and can eject electrons, and in a solid the neighbours change the last few eV.", "method": "All-electron calculations in PySCF, spin-unrestricted, with scalar relativity (spin-free X2C), Gaussian nuclei, density fitting and no spin–orbit coupling. The basis is Dyall's uncontracted all-electron triple-zeta one, to which we added even-tempered diffuse functions, and d and f functions in its gaps. It has no counterpoise correction. Of the functionals, r²SCAN is the main one, and only ωB97M-V has a term for dispersion.", "search": "At each distance r²SCAN searched the spins and the numbers of filled σ, π, δ and φ orbitals, in the like double-zeta basis, with real orbitals and the symmetry C2v. It moved one electron at a time, tried the neighbouring distances' configurations and orbitals, and tried opposite spins on the two atoms. The other methods ranked up to twelve of its configurations within 2 eV of its lowest, in that basis. Its own lowest few and each of theirs were then run in the triple-zeta basis, where each method gives its lowest. They all start from r²SCAN's orbitals, so they can miss a state that it puts higher or lacks, as where Hartree–Fock would part the two spins further, or slide into another of the same symmetry. No solution's stability was tested, so one may be a saddle point, and too high. For each free atom, up to eight within 2 eV were run in every method. A d-block atom was also run from every high-spin filling of its s and d orbitals, and of their hybrids. Under about 100 eV, Hartree–Fock then made a like search of its own for the pair, and gives the lower of its two results. MP2 and CCSD(T) weren't run on that search's states.", "correlated_methods": "CCSD(T) is unrestricted MP2 in the triple-zeta basis, plus the difference between CCSD(T) and MP2 in the double-zeta one, without its highest empty orbitals. For the pair it's the lowest over the configurations that are lowest in r²SCAN, ωB97M-V or MP2. A run with an amplitude over 0.6 has broken down, and isn't counted, for the pair or for an atom. CCSD(T) also needs the same Hartree–Fock determinant in both bases. So under 100 eV it isn't given where a jump in the difference between their MP2 correlation energies suggests otherwise, as at about 0.2% of points. MP2 and CCSD(T) correlate the outer 31 of the 43 electrons, and are given only at distances where a gap still lies between those and the rest. In MP2 tests of four heavy pairs that freeze shallow shells, that raised the repulsion by up to 4% at 20 to 110 eV, and by up to 16% at a few eV.", "formulas": "ZBL, Kr–C and Molière aren't calculations of this pair. They're the general screened Coulomb formulas that simulators of sputtering and implantation use, with the last two on Firsov's screening length, as in SDTrimSP's manual (Mutzke et al., report IPP 2019-02).", "numerical_checks": "A sample of 89 pairs was searched again, about twice as widely. Atoms with open d shells are the hardest to search, and there is one such atom in 39 of those pairs, and two in 14. Of the sample's 1845 distances, the second search was over 0.05 eV lower at 5 (at worst by 0.08 eV, for Mg–La at 2.2 Å, or 4% of its energy of 2.11 eV), and the first at 4 (at worst by 0.12 eV, for Br–Zr at 2 Å, or 7.1% of its energy of -1.67 eV). At 24 test geometries of 12 pairs, a much finer grid, exact integrals on the same density, and dropping fewer nearly dependent functions each moved r²SCAN's repulsion by at most 0.004 eV, and at most 0.7%.", "lab_check": "This sort of pair hasn't been checked against measurements, which we have only for pairs of noble gases. Pairs of noble gases missed our check against 26 curves of 14 pairs, which were fitted to the scattering of fast beams between 1954 and 1974, and mostly come from one review (Leonas, Sov. Phys. Usp. 15, 266 (1973)). At the middles of those curves, from 0.4 to 78 eV, r²SCAN's closest approach is off by a mean 5.4% (the mark was 5%, the signed mean is +3.7% and the worst 13%), CCSD(T)'s by 5.4% and the ZBL formula's by 9.7%. In its changes between pairs, of a mean 0.61 Å, r²SCAN is off by 21% (the mark was a third), with the right sign in 219 of the 222 over 0.1 Å.", "doubts": ["Some of these results are doubtful; see the notes after them."], "free_atoms_in_r²SCAN": {"K": {"spin": 1, "highest_filled_level_eV": -2.59}, "Cr": {"spin": 6, "highest_filled_level_eV": -3.82}}, "energies_eV": [{"distance_Å": 0.2, "r²SCAN": 8741.1, "LDA": 8721.8, "PBE0": 8737.7, "ωB97M-V": 8742.0, "Hartree–Fock": 8751.1, "MP2": 8743.7, "CCSD(T)": 8744.5, "ZBL": 8553.0, "Kr–C": 8705.1, "Molière": 8420.2}, {"distance_Å": 0.25, "r²SCAN": 5497.2, "LDA": 5481.7, "PBE0": 5494.7, "ωB97M-V": 5498.0, "Hartree–Fock": 5505.7, "MP2": 5499.9, "CCSD(T)": 5500.4, "ZBL": 5319.3, "Kr–C": 5486.2, "Molière": 5396.8}, {"distance_Å": 0.3, "r²SCAN": 3603.0, "LDA": 3590.3, "PBE0": 3601.5, "ωB97M-V": 3603.9, "Hartree–Fock": 3611.4, "MP2": 3604.9, "CCSD(T)": 3605.2, "ZBL": 3498.3, "Kr–C": 3657.2, "Molière": 3690.8}, {"distance_Å": 0.35, "r²SCAN": 2440.8, "LDA": 2429.2, "PBE0": 2440.0, "ωB97M-V": 2442.0, "Hartree–Fock": 2450.6, "MP2": 2441.8, "CCSD(T)": 2443.5, "ZBL": 2397.8, "Kr–C": 2536.5, "Molière": 2642.6}, {"distance_Å": 0.4, "r²SCAN": 1700.2, "LDA": 1689.8, "PBE0": 1699.0, "ωB97M-V": 1701.0, "Hartree–Fock": 1707.8, "MP2": 1700.4, "CCSD(T)": 1701.9, "ZBL": 1697.5, "Kr–C": 1812.4, "Molière": 1955.9}, {"distance_Å": 0.45, "r²SCAN": 1223.4, "LDA": 1214.3, "PBE0": 1222.5, "ωB97M-V": 1224.2, "Hartree–Fock": 1230.3, "MP2": 1223.7, "CCSD(T)": 1225.0, "ZBL": 1233.4, "Kr–C": 1326.1, "Molière": 1483.4}, {"distance_Å": 0.5, "r²SCAN": 909.2, "LDA": 901.3, "PBE0": 908.6, "ωB97M-V": 910.1, "Hartree–Fock": 915.7, "MP2": 909.5, "CCSD(T)": 910.7, "ZBL": 915.7, "Kr–C": 989.3, "Molière": 1145.8}, {"distance_Å": 0.6, "r²SCAN": 532.4, "LDA": 526.7, "PBE0": 532.3, "ωB97M-V": 533.1, "Hartree–Fock": 538.8, "MP2": 532.8, "CCSD(T)": 533.7, "ZBL": 531.1, "Kr–C": 577.2, "Molière": 710.8}, {"distance_Å": 0.7, "r²SCAN": 305.6, "LDA": 300.3, "PBE0": 305.5, "ωB97M-V": 306.0, "Hartree–Fock": 312.8, "MP2": 304.7, "CCSD(T)": 306.6, "ZBL": 324.4, "Kr–C": 353.9, "Molière": 456.9}, {"distance_Å": 0.8, "r²SCAN": 179.2, "LDA": 174.4, "PBE0": 179.4, "ωB97M-V": 179.8, "Hartree–Fock": 188.0, "MP2": 177.3, "CCSD(T)": 180.2, "ZBL": 205.9, "Kr–C": 225.5, "Molière": 300.7}, {"distance_Å": 0.9, "r²SCAN": 113.8, "LDA": 109.5, "PBE0": 114.0, "ωB97M-V": 114.1, "Hartree–Fock": 122.0, "MP2": 112.1, "CCSD(T)": 114.7, "ZBL": 134.6, "Kr–C": 148.0, "Molière": 201.4}, {"distance_Å": 1.0, "r²SCAN": 75.79, "LDA": 72.44, "PBE0": 76.11, "ωB97M-V": 76.38, "Hartree–Fock": 83.29, "MP2": 75.14, "CCSD(T)": 76.84, "ZBL": 90.16, "Kr–C": 99.41, "Molière": 136.6}, {"distance_Å": 1.1, "r²SCAN": 50.69, "LDA": 47.54, "PBE0": 50.86, "ωB97M-V": 50.96, "Hartree–Fock": 57.71, "MP2": 49.98, "CCSD(T)": 51.49, "ZBL": 61.6, "Kr–C": 68.01, "Molière": 93.61}, {"distance_Å": 1.2, "r²SCAN": 34.38, "LDA": 31.4, "PBE0": 34.51, "ωB97M-V": 34.54, "Hartree–Fock": 40.34, "MP2": 33.52, "CCSD(T)": 34.98, "ZBL": 42.82, "Kr–C": 47.21, "Molière": 64.7}, {"distance_Å": 1.3, "r²SCAN": 23.46, "LDA": 20.74, "PBE0": 23.63, "ωB97M-V": 23.59, "Hartree–Fock": 28.55, "MP2": 23.12, "CCSD(T)": 24.61, "ZBL": 30.24, "Kr–C": 33.15, "Molière": 45.03}, {"distance_Å": 1.4, "r²SCAN": 16.15, "LDA": 13.68, "PBE0": 16.34, "ωB97M-V": 16.22, "Hartree–Fock": 20.37, "MP2": 16.13, "CCSD(T)": 16.62, "ZBL": 21.65, "Kr–C": 23.49, "Molière": 31.53}, {"distance_Å": 1.5, "r²SCAN": 10.96, "LDA": 9.084, "PBE0": 11.17, "ωB97M-V": 11.1, "Hartree–Fock": 14.61, "MP2": 11.26, "CCSD(T)": 11.36, "ZBL": 15.71, "Kr–C": 16.78, "Molière": 22.19}, {"distance_Å": 1.6, "r²SCAN": 7.499, "LDA": 5.992, "PBE0": 7.723, "ωB97M-V": 7.59, "Hartree–Fock": 10.56, "MP2": 7.984, "CCSD(T)": 7.821, "ZBL": 11.54, "Kr–C": 12.05, "Molière": 15.68}, {"distance_Å": 1.8, "r²SCAN": 3.67, "LDA": 2.507, "PBE0": 3.86, "ωB97M-V": 3.619, "Hartree–Fock": 5.761, "MP2": 4.127, "CCSD(T)": 3.774, "ZBL": 6.426, "Kr–C": 6.315, "Molière": 7.927}, {"distance_Å": 2.0, "r²SCAN": 1.852, "LDA": 0.947, "PBE0": 1.977, "ωB97M-V": 1.67, "Hartree–Fock": 3.371, "MP2": 2.194, "CCSD(T)": 1.79, "ZBL": 3.719, "Kr–C": 3.359, "Molière": 4.056}, {"distance_Å": 2.2, "r²SCAN": 0.861, "LDA": 0.101, "PBE0": 0.932, "ωB97M-V": 0.586, "Hartree–Fock": 2.082, "MP2": 1.125, "CCSD(T)": 0.7, "ZBL": 2.222, "Kr–C": 1.807, "Molière": 2.096}, {"distance_Å": 2.4, "r²SCAN": 0.262, "LDA": -0.421, "PBE0": 0.289, "ωB97M-V": -0.077, "Hartree–Fock": 1.308, "MP2": 0.47, "CCSD(T)": 0.043, "ZBL": 1.362, "Kr–C": 0.981, "Molière": 1.093}, {"distance_Å": 2.6, "r²SCAN": -0.111, "LDA": -0.737, "PBE0": -0.117, "ωB97M-V": -0.49, "Hartree–Fock": 0.806, "MP2": 0.054, "CCSD(T)": -0.361, "ZBL": 0.853, "Kr–C": 0.536, "Molière": 0.573}, {"distance_Å": 2.8, "r²SCAN": -0.337, "LDA": -0.908, "PBE0": -0.364, "ωB97M-V": -0.73, "Hartree–Fock": 0.473, "MP2": -0.198, "CCSD(T)": -0.595, "ZBL": 0.543, "Kr–C": 0.295, "Molière": 0.303}], "closest_approach": {"about": "The turning point of a head-on collision with that energy in the centre-of-mass frame, by interpolating each method's energies.", "values": [{"energy_eV": 1, "distance_Å": {"r²SCAN": 2.165, "LDA": 1.991, "PBE0": 2.183, "ωB97M-V": 2.111, "Hartree–Fock": 2.513, "MP2": 2.231, "CCSD(T)": 2.134, "ZBL": 2.531, "Kr–C": 2.394, "Molière": 2.427}, "formulas'_errors_in_%_of_r²SCAN's_distance": {"ZBL": 16.9, "Kr–C": 10.6, "Molière": 12.1}, "of_the_methods_but_Hartree–Fock": {"spread_in_%_of_r²SCAN's_distance": 11.1, "against_ZBL": "all stop the atoms closer together"}}, {"energy_eV": 3, "distance_Å": {"r²SCAN": 1.859, "LDA": 1.759, "PBE0": 1.876, "ωB97M-V": 1.851, "Hartree–Fock": 2.047, "MP2": 1.901, "CCSD(T)": 1.863, "ZBL": 2.082, "Kr–C": 2.036, "Molière": 2.091}, "formulas'_errors_in_%_of_r²SCAN's_distance": {"ZBL": 12.0, "Kr–C": 9.5, "Molière": 12.5}, "of_the_methods_but_Hartree–Fock": {"spread_in_%_of_r²SCAN's_distance": 7.6, "against_ZBL": "all stop the atoms closer together"}}, {"energy_eV": 10, "distance_Å": {"r²SCAN": 1.524, "LDA": 1.477, "PBE0": 1.53, "ωB97M-V": 1.527, "Hartree–Fock": 1.617, "MP2": 1.534, "CCSD(T)": 1.534, "ZBL": 1.648, "Kr–C": 1.657, "Molière": 1.731}, "formulas'_errors_in_%_of_r²SCAN's_distance": {"ZBL": 8.1, "Kr–C": 8.8, "Molière": 13.6}, "of_the_methods_but_Hartree–Fock": {"spread_in_%_of_r²SCAN's_distance": 3.8, "against_ZBL": "all stop the atoms closer together"}}, {"energy_eV": 30, "distance_Å": {"r²SCAN": 1.235, "LDA": 1.211, "PBE0": 1.237, "ωB97M-V": 1.237, "Hartree–Fock": 1.285, "MP2": 1.229, "CCSD(T)": 1.244, "ZBL": 1.302, "Kr–C": 1.329, "Molière": 1.414}, "formulas'_errors_in_%_of_r²SCAN's_distance": {"ZBL": 5.4, "Kr–C": 7.6, "Molière": 14.5}, "of_the_methods_but_Hartree–Fock": {"spread_in_%_of_r²SCAN's_distance": 2.6, "against_ZBL": "all stop the atoms closer together"}}, {"energy_eV": 100, "distance_Å": {"r²SCAN": 0.931, "LDA": 0.921, "PBE0": 0.932, "ωB97M-V": 0.932, "Hartree–Fock": 0.951, "MP2": 0.928, "CCSD(T)": 0.933, "ZBL": 0.974, "Kr–C": 0.998, "Molière": 1.082}, "formulas'_errors_in_%_of_r²SCAN's_distance": {"ZBL": 4.6, "Kr–C": 7.2, "Molière": 16.3}, "of_the_methods_but_Hartree–Fock": {"spread_in_%_of_r²SCAN's_distance": 1.3, "against_ZBL": "all stop the atoms closer together"}}, {"energy_eV": 300, "distance_Å": {"r²SCAN": 0.703, "LDA": 0.7, "PBE0": 0.703, "ωB97M-V": 0.704, "Hartree–Fock": 0.708, "MP2": 0.703, "CCSD(T)": 0.704, "ZBL": 0.717, "Kr–C": 0.736, "Molière": 0.801}, "formulas'_errors_in_%_of_r²SCAN's_distance": {"ZBL": 1.9, "Kr–C": 4.6, "Molière": 13.8}, "of_the_methods_but_Hartree–Fock": {"spread_in_%_of_r²SCAN's_distance": 0.5, "against_ZBL": "all stop the atoms closer together"}}, {"energy_eV": 1000, "distance_Å": {"r²SCAN": 0.4835, "LDA": 0.4821, "PBE0": 0.4834, "ωB97M-V": 0.4837, "Hartree–Fock": 0.4847, "MP2": 0.4836, "CCSD(T)": 0.4838, "ZBL": 0.4849, "Kr–C": 0.4981, "Molière": 0.528}, "formulas'_errors_in_%_of_r²SCAN's_distance": {"ZBL": 0.3, "Kr–C": 3.0, "Molière": 9.1}, "of_the_methods_but_Hartree–Fock": {"spread_in_%_of_r²SCAN's_distance": 0.3, "against_ZBL": "all stop the atoms closer together"}}, {"energy_eV": 3000, "distance_Å": {"r²SCAN": 0.323, "LDA": 0.3225, "PBE0": 0.323, "ωB97M-V": 0.3231, "Hartree–Fock": 0.3234, "MP2": 0.3231, "CCSD(T)": 0.3232, "ZBL": 0.3198, "Kr–C": 0.3265, "Molière": 0.3303}, "formulas'_errors_in_%_of_r²SCAN's_distance": {"ZBL": -1.0, "Kr–C": 1.1, "Molière": 2.3}, "of_the_methods_but_Hartree–Fock": {"spread_in_%_of_r²SCAN's_distance": 0.2, "against_ZBL": "all stop the atoms farther apart"}}]}, "momentum_transfer_cross_section": {"about": "The classical scattering integral of 1 − cos θ over the impact area, at that energy in the centre-of-mass frame, by our own quadrature. A calculated curve counts only where it's positive, so the pair's attraction is left out. The nuclear stopping is the energy that the moving atom loses to one at rest, integrated over the impact area, and so is that area times half its loss in a head-on collision. It's for the elements' mean masses, and leaves out electronic stopping.", "values": [{"energy_eV": 100, "area_Å²": {"r²SCAN": 3.28, "LDA": 3.2, "PBE0": 3.28, "ωB97M-V": 3.29, "Hartree–Fock": 3.46, "MP2": 3.25, "CCSD(T)": 3.3, "ZBL": 3.57, "Kr–C": 3.76, "Molière": 4.37}, "formulas'_errors_in_%_of_r²SCAN's_area": {"ZBL": 9.0, "Kr–C": 14.7, "Molière": 33.3}, "nuclear_stopping": {"K on Cr": {"energy_in_the_laboratory_eV": 175, "eV_Å²": {"r²SCAN": 281.0, "ZBL": 307.0}}, "Cr on K": {"energy_in_the_laboratory_eV": 233, "eV_Å²": {"r²SCAN": 374.0, "ZBL": 408.0}}}}, {"energy_eV": 300, "area_Å²": {"r²SCAN": 1.87, "LDA": 1.85, "PBE0": 1.87, "ωB97M-V": 1.88, "Hartree–Fock": 1.92, "MP2": 1.86, "CCSD(T)": 1.88, "ZBL": 2.01, "Kr–C": 2.12, "Molière": 2.51}, "formulas'_errors_in_%_of_r²SCAN's_area": {"ZBL": 7.1, "Kr–C": 12.9, "Molière": 34.0}, "nuclear_stopping": {"K on Cr": {"energy_in_the_laboratory_eV": 526, "eV_Å²": {"r²SCAN": 483.0, "ZBL": 517.0}}, "Cr on K": {"energy_in_the_laboratory_eV": 699, "eV_Å²": {"r²SCAN": 642.0, "ZBL": 687.0}}}}, {"energy_eV": 1000, "area_Å²": {"r²SCAN": 0.959, "LDA": 0.953, "PBE0": 0.958, "ωB97M-V": 0.959, "Hartree–Fock": 0.964, "MP2": 0.958, "CCSD(T)": 0.96, "ZBL": 0.964, "Kr–C": 1.02, "Molière": 1.18}, "formulas'_errors_in_%_of_r²SCAN's_area": {"ZBL": 0.6, "Kr–C": 6.2, "Molière": 23.0}, "nuclear_stopping": {"K on Cr": {"energy_in_the_laboratory_eV": 1752, "eV_Å²": {"r²SCAN": 823.0, "ZBL": 827.0}}, "Cr on K": {"energy_in_the_laboratory_eV": 2330, "eV_Å²": {"r²SCAN": 1090.0, "ZBL": 1100.0}}}}, {"energy_eV": 3000, "area_Å²": {"r²SCAN": 0.447, "LDA": 0.445, "PBE0": 0.447, "ωB97M-V": 0.447, "Hartree–Fock": 0.448, "MP2": 0.447, "CCSD(T)": 0.447, "ZBL": 0.444, "Kr–C": 0.466, "Molière": 0.501}, "formulas'_errors_in_%_of_r²SCAN's_area": {"ZBL": -0.7, "Kr–C": 4.3, "Molière": 12.1}, "nuclear_stopping": {"K on Cr": {"energy_in_the_laboratory_eV": 5256, "eV_Å²": {"r²SCAN": 1150.0, "ZBL": 1140.0}}, "Cr on K": {"energy_in_the_laboratory_eV": 6990, "eV_Å²": {"r²SCAN": 1530.0, "ZBL": 1520.0}}}}]}, "electronic_states": {"about": "In r²SCAN. The screening is the energy as a share of the bare nuclei's repulsion. The spin is the excess of electrons with one spin over those with the other, or 2S. Where S² is well over S(S + 1), the determinant mixes several spin states, and its spin needn't be the true ground state's. Other methods' spins are given where their lowest configuration's differs. A dipole is positive if the second atom's end is. The next configuration's energy is over the lowest's, and is given only where one that was run lies within 1 eV. It has to differ in its numbers of σ, π, δ or φ electrons, or of doubly filled orbitals.", "values": [{"distance_Å": 0.2, "screening": 0.266, "electrons": "19 σ, 20 π, 4 δ", "spin": 1, "S²": 0.75, "highest_filled_level_eV": -3.56, "dipole_D": -2.06, "starts_tried": 8}, {"distance_Å": 0.25, "screening": 0.209, "electrons": "20 σ, 19 π, 4 δ", "spin": 1, "S²": 0.78, "highest_filled_level_eV": -5.3, "dipole_D": -3.35, "starts_tried": 9}, {"distance_Å": 0.3, "screening": 0.165, "electrons": "20 σ, 19 π, 4 δ", "spin": 1, "S²": 0.77, "highest_filled_level_eV": -4.67, "dipole_D": -3.75, "starts_tried": 9}, {"distance_Å": 0.35, "screening": 0.13, "electrons": "19 σ, 20 π, 4 δ", "spin": 1, "S²": 0.83, "highest_filled_level_eV": -4.17, "dipole_D": -2.7, "starts_tried": 7}, {"distance_Å": 0.4, "screening": 0.104, "electrons": "19 σ, 20 π, 4 δ", "spin": 1, "S²": 0.75, "highest_filled_level_eV": -3.42, "dipole_D": -1.47, "starts_tried": 7}, {"distance_Å": 0.45, "screening": 0.0838, "electrons": "19 σ, 20 π, 4 δ", "spin": 1, "S²": 0.75, "highest_filled_level_eV": -3.38, "dipole_D": -1.17, "starts_tried": 6}, {"distance_Å": 0.5, "screening": 0.0692, "electrons": "19 σ, 20 π, 4 δ", "spin": 1, "S²": 0.75, "highest_filled_level_eV": -3.43, "dipole_D": -1.06, "starts_tried": 7}, {"distance_Å": 0.6, "screening": 0.0486, "electrons": "19 σ, 20 π, 4 δ", "spin": 1, "S²": 0.75, "highest_filled_level_eV": -3.92, "dipole_D": 0.96, "starts_tried": 8}, {"distance_Å": 0.7, "screening": 0.0326, "electrons": "19 σ, 20 π, 4 δ", "spin": 1, "S²": 0.75, "highest_filled_level_eV": -6.24, "dipole_D": 2.73, "next_configuration_eV": 0.09, "starts_tried": 8}, {"distance_Å": 0.8, "screening": 0.0218, "electrons": "20 σ, 19 π, 4 δ", "spin": 1, "S²": 0.75, "highest_filled_level_eV": -5.1, "dipole_D": 1.71, "next_configuration_eV": 0.99, "starts_tried": 12}, {"distance_Å": 0.9, "screening": 0.0156, "electrons": "20 σ, 20 π, 3 δ", "spin": 1, "S²": 0.76, "highest_filled_level_eV": -5.11, "dipole_D": 1.53, "next_configuration_eV": 0.17, "starts_tried": 21}, {"distance_Å": 1.0, "screening": 0.0115, "electrons": "22 σ, 18 π, 3 δ", "spin": 3, "S²": 3.76, "highest_filled_level_eV": -4.41, "dipole_D": 0.82, "next_configuration_eV": 0.58, "starts_tried": 26}, {"distance_Å": 1.1, "screening": 0.00849, "electrons": "22 σ, 18 π, 3 δ", "spin": 3, "S²": 3.76, "highest_filled_level_eV": -3.25, "dipole_D": 1.06, "spin_in_other_methods": {"Hartree–Fock": 5}, "next_configuration_eV": 0.11, "starts_tried": 23}, {"distance_Å": 1.2, "screening": 0.00628, "electrons": "22 σ, 19 π, 2 δ", "spin": 3, "S²": 3.77, "highest_filled_level_eV": -3.12, "dipole_D": 0.81, "spin_in_other_methods": {"Hartree–Fock": 5}, "next_configuration_eV": 0.17, "starts_tried": 21}, {"distance_Å": 1.3, "screening": 0.00464, "electrons": "22 σ, 19 π, 2 δ", "spin": 3, "S²": 3.78, "highest_filled_level_eV": -2.72, "dipole_D": 0.18, "spin_in_other_methods": {"Hartree–Fock": 5}, "next_configuration_eV": 0.32, "starts_tried": 15}, {"distance_Å": 1.4, "screening": 0.00344, "electrons": "22 σ, 19 π, 2 δ", "spin": 3, "S²": 3.81, "highest_filled_level_eV": -2.43, "dipole_D": -0.6, "spin_in_other_methods": {"Hartree–Fock": 5, "MP2": 5, "CCSD(T)": 5}, "next_configuration_eV": 0.02, "starts_tried": 20}, {"distance_Å": 1.5, "screening": 0.0025, "electrons": "23 σ, 18 π, 2 δ", "spin": 5, "S²": 8.78, "highest_filled_level_eV": -2.87, "dipole_D": -4.97, "spin_in_other_methods": {"LDA": 3}, "next_configuration_eV": 0.36, "starts_tried": 19}, {"distance_Å": 1.6, "screening": 0.00183, "electrons": "23 σ, 18 π, 2 δ", "spin": 5, "S²": 8.8, "highest_filled_level_eV": -3.0, "dipole_D": -5.17, "next_configuration_eV": 0.69, "starts_tried": 17}, {"distance_Å": 1.8, "screening": 0.00101, "electrons": "23 σ, 18 π, 2 δ", "spin": 5, "S²": 8.86, "highest_filled_level_eV": -3.41, "dipole_D": -5.19, "starts_tried": 16}, {"distance_Å": 2.0, "screening": 0.000564, "electrons": "23 σ, 18 π, 2 δ", "spin": 5, "S²": 8.9, "highest_filled_level_eV": -3.18, "dipole_D": -4.85, "next_configuration_eV": 0.93, "starts_tried": 16}, {"distance_Å": 2.2, "screening": 0.000288, "electrons": "23 σ, 18 π, 2 δ", "spin": 5, "S²": 8.92, "highest_filled_level_eV": -3.07, "dipole_D": -4.6, "next_configuration_eV": 0.86, "starts_tried": 17}, {"distance_Å": 2.4, "screening": 9.56e-05, "electrons": "23 σ, 18 π, 2 δ", "spin": 5, "S²": 8.93, "highest_filled_level_eV": -3.0, "dipole_D": -4.55, "next_configuration_eV": 0.78, "starts_tried": 17}, {"distance_Å": 2.6, "screening": -4.41e-05, "electrons": "23 σ, 18 π, 2 δ", "spin": 5, "S²": 8.94, "highest_filled_level_eV": -2.96, "dipole_D": -4.51, "next_configuration_eV": 0.7, "starts_tried": 17}, {"distance_Å": 2.8, "screening": -0.000144, "electrons": "23 σ, 18 π, 2 δ", "spin": 5, "S²": 8.98, "highest_filled_level_eV": -2.93, "dipole_D": -4.44, "next_configuration_eV": 0.64, "starts_tried": 17}]}, "convergence_with_the_basis": [{"distance_Å": 0.3, "r²SCAN_eV": {"double_zeta": 3638.3, "triple_zeta": 3603.0, "quadruple_zeta": 3601.0}, "triple_over_quadruple_in_%": 0.1}, {"distance_Å": 0.7, "r²SCAN_eV": {"double_zeta": 311.9, "triple_zeta": 305.6, "quadruple_zeta": 305.1}, "triple_over_quadruple_in_%": 0.2}, {"distance_Å": 1.2, "r²SCAN_eV": {"double_zeta": 35.37, "triple_zeta": 34.38, "quadruple_zeta": 34.31}, "triple_over_quadruple_in_%": 0.2}, {"distance_Å": 1.8, "r²SCAN_eV": {"double_zeta": 3.662, "triple_zeta": 3.67, "quadruple_zeta": 3.656}, "triple_over_quadruple_in_%": 0.4}], "against_VASP": {"about": "How close VASP's PAW files can come. These are other runs than those above: r²SCAN without spin and with Fermi smearing of 0.3 eV, for the pair and its atoms, so that both codes treat spin and occupations alike. The values are free energies. VASP had its PBE-made files, a cubic box of 11 Å and the stated cutoff. Its error is against PySCF with all electrons, and includes those of its frozen cores, its overlapping spheres, its cutoff and its box, and that of PySCF's basis. The box's reached 3.5% in tests with Cs, at 3 eV. VASP's error is given as a percentage only where the all-electron repulsion is over 3 eV. A null is a run that didn't converge or finish, as VASP's may not where its spheres overlap far.", "values": [{"distance_Å": 0.8, "all_electrons_eV": 174.4, "VASP_eV": {"K_pv and Cr at 400 eV": 138.4, "K_sv and Cr_pv at 400 eV": 219.4, "K_sv_GW and Cr_sv_GW at 900 eV": 238.3}, "error_in_%": {"K_pv and Cr at 400 eV": -20.7, "K_sv and Cr_pv at 400 eV": 25.8, "K_sv_GW and Cr_sv_GW at 900 eV": 36.6}}, {"distance_Å": 0.9, "all_electrons_eV": 109.0, "VASP_eV": {"K_pv and Cr at 400 eV": 91.83, "K_sv and Cr_pv at 400 eV": 133.2, "K_sv_GW and Cr_sv_GW at 900 eV": 150.6}, "error_in_%": {"K_pv and Cr at 400 eV": -15.8, "K_sv and Cr_pv at 400 eV": 22.2, "K_sv_GW and Cr_sv_GW at 900 eV": 38.1}}, {"distance_Å": 1.0, "all_electrons_eV": 71.78, "VASP_eV": {"K_pv and Cr at 400 eV": 60.9, "K_sv and Cr_pv at 400 eV": 86.21, "K_sv_GW and Cr_sv_GW at 900 eV": 94.75}, "error_in_%": {"K_pv and Cr at 400 eV": -15.2, "K_sv and Cr_pv at 400 eV": 20.1, "K_sv_GW and Cr_sv_GW at 900 eV": 32.0}}, {"distance_Å": 1.1, "all_electrons_eV": 46.62, "VASP_eV": {"K_pv and Cr at 400 eV": 40.67, "K_sv and Cr_pv at 400 eV": 60.42, "K_sv_GW and Cr_sv_GW at 900 eV": 58.65}, "error_in_%": {"K_pv and Cr at 400 eV": -12.8, "K_sv and Cr_pv at 400 eV": 29.6, "K_sv_GW and Cr_sv_GW at 900 eV": 25.8}}, {"distance_Å": 1.2, "all_electrons_eV": 30.41, "VASP_eV": {"K_pv and Cr at 400 eV": 27.36, "K_sv and Cr_pv at 400 eV": 41.9, "K_sv_GW and Cr_sv_GW at 900 eV": 35.75}, "error_in_%": {"K_pv and Cr at 400 eV": -10.0, "K_sv and Cr_pv at 400 eV": 37.8, "K_sv_GW and Cr_sv_GW at 900 eV": 17.6}}, {"distance_Å": 1.3, "all_electrons_eV": 19.63, "VASP_eV": {"K_pv and Cr at 400 eV": 18.41, "K_sv and Cr_pv at 400 eV": 26.93, "K_sv_GW and Cr_sv_GW at 900 eV": 21.73}, "error_in_%": {"K_pv and Cr at 400 eV": -6.2, "K_sv and Cr_pv at 400 eV": 37.2, "K_sv_GW and Cr_sv_GW at 900 eV": 10.7}}, {"distance_Å": 1.4, "all_electrons_eV": 12.44, "VASP_eV": {"K_pv and Cr at 400 eV": 12.27, "K_sv and Cr_pv at 400 eV": 16.36, "K_sv_GW and Cr_sv_GW at 900 eV": 13.17}, "error_in_%": {"K_pv and Cr at 400 eV": -1.4, "K_sv and Cr_pv at 400 eV": 31.5, "K_sv_GW and Cr_sv_GW at 900 eV": 5.9}}, {"distance_Å": 1.5, "all_electrons_eV": 7.709, "VASP_eV": {"K_pv and Cr at 400 eV": 8.02, "K_sv and Cr_pv at 400 eV": 9.718, "K_sv_GW and Cr_sv_GW at 900 eV": 7.921}, "error_in_%": {"K_pv and Cr at 400 eV": 4.0, "K_sv and Cr_pv at 400 eV": 26.1, "K_sv_GW and Cr_sv_GW at 900 eV": 2.8}}, {"distance_Å": 1.6, "all_electrons_eV": 4.658, "VASP_eV": {"K_pv and Cr at 400 eV": 5.12, "K_sv and Cr_pv at 400 eV": 5.738, "K_sv_GW and Cr_sv_GW at 900 eV": 4.718}, "error_in_%": {"K_pv and Cr at 400 eV": 9.9, "K_sv and Cr_pv at 400 eV": 23.2, "K_sv_GW and Cr_sv_GW at 900 eV": 1.3}}, {"distance_Å": 1.8, "all_electrons_eV": 1.541, "VASP_eV": {"K_pv and Cr at 400 eV": 1.938, "K_sv and Cr_pv at 400 eV": 1.962, "K_sv_GW and Cr_sv_GW at 900 eV": 1.589}}, {"distance_Å": 2.0, "all_electrons_eV": 0.354, "VASP_eV": {"K_pv and Cr at 400 eV": 0.622, "K_sv and Cr_pv at 400 eV": 0.575, "K_sv_GW and Cr_sv_GW at 900 eV": 0.413}}]}, "notes_on_the_results": {"doubts": ["At 2, 2.2, 2.4, 2.6, 2.8 Å a coupled-cluster amplitude is over 0.25, so one determinant describes the pair poorly, and MP2 and CCSD(T) are less sure there."]}, "run_times": ["a free atom's levels in PySCF, in r²SCAN and then Hartree–Fock, to choose its frozen core, 2 runs (1 atoms): 3 to 7 s each on 16 vCPUs (AMD EPYC).", "all-electron runs of a free atom in PySCF: a search of its configurations in r²SCAN, and then LDA, PBE0, ωB97M-V, Hartree–Fock, MP2 and CCSD(T), 2 runs (1 atoms): 16 to 36 s each on 16 vCPUs (AMD EPYC).", "all-electron runs of the pair at each distance in PySCF: a search of its configurations in r²SCAN, and then LDA, PBE0, ωB97M-V, Hartree–Fock, MP2 and CCSD(T) (2 atoms): 4,590 s on 16 vCPUs (AMD EPYC).", "a search of the pair's configurations, in all-electron Hartree–Fock in PySCF (2 atoms): 669 s on 16 vCPUs (AMD EPYC).", "all-electron runs of a free atom in PySCF, from each high-spin filling of its s and d orbitals: r²SCAN, LDA, PBE0, ωB97M-V, Hartree–Fock, MP2 and CCSD(T) (1 atoms): 90 s on 16 vCPUs (AMD EPYC).", "all-electron r²SCAN single points without spin in PySCF, of the pair and its atoms (2 atoms): 127 s on 16 vCPUs (AMD EPYC)."]}